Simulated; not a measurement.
{"formula": "KAg2PS4", "space_group": "I-42m", "property": "relaxed structure and ground state", "method": {"name": "PBEsol", "program": "dft", "in_general": "The crystal is relaxed with density functional theory in a plane-wave PAW code, using PBEsol, a GGA functional, with spin. DFT starts from a learned potential's guess (PET-MAD or PET-OMat) where that lies near the starting structure, and from the starting structure too where the guess goes far. A few collinear magnetic orders are tried wherever a moment survives, and the relaxation keeps the starting symmetry unless such an order lowers it. All this is at 0 K, for perfectly ordered crystals, without zero-point energy, spin–orbit coupling, a Hubbard U or long-range dispersion forces."}, "values": {"volume_Å3_per_atom": 21.91, "density_g_per_cm3": 3.92, "formation_energy_eV_per_atom": -0.492, "band_gap_eV": 1.17, "least_direct_gap_eV": 1.69, "magnetic_order": "none"}, "structure": {"cell": {"a": 6.499, "c": 8.299}, "sites": [["K", "2a", 0, 0, 0], ["Ag", "4d", 0, 0.5, 0.25], ["P", "2b", 0, 0, 0.5], ["S", "8i", 0.1848, 0.1848, 0.3595]], "relaxed_in": "PBEsol", "starting_structure": "a measured one from the Crystallography Open Database", "before_relaxation": {"space_group": "I-42m", "cell": {"a": 6.647, "c": 8.169}, "sites": [["K", "2a", 0, 0, 0], ["Ag", "4d", 0, 0.5, 0.25], ["P", "2b", 0, 0, 0.5], ["S", "8i", 0.1813, 0.1813, 0.3602]]}}, "measured": ["Measured at an unlisted temperature: a = 6.647 Å and c = 8.169 Å (Wu and Bensch, Journal of Solid State Chemistry, 2008; COD 1509658). The relaxed volume is 2.9% smaller. In the measured cell, the relaxed fractional coordinates put every atom within 0.04 Å of its measured place."], "notes_on_the_results": {"notes": ["Relaxed KAg₂PS₄: space group I-42m, 8 atoms in the primitive cell, 21.91 Å³ per atom, 3.92 g/cm³", "Neighbours: K has 8 S (4 at 3.12 and 4 at 3.43 Å) [distorted KS₈ triangular dodecahedron]. Ag has 4 S at 2.54 Å [AgS₄, with angles of 97 and 138°]. P has 4 S at 2.06 Å. S has 1 P at 2.06 Å, 2 Ag at 2.54 Å and 2 K at 3.12 and 3.43 Å. The shortest K–Ag distance is 3.86 Å.", "Formation energy: −0.492 eV per atom, from bcc K (space group Im-3m), fcc Ag (space group Fm-3m), black P (space group Cmce; measured enthalpies start from red P or else from white P, which lies higher) and orthorhombic S₈ (space group Fddd).", "Magnetism: no moments survive from a start with parallel spins.", "Band gap (PBEsol): 1.17 eV, indirect, from the zone-boundary point k = (0, 0, 1) to Γ. The least direct gap is 1.69 eV, at the zone-boundary point k = (0, 0, 1). Here k is in the reciprocal axes of the conventional cell."]}, "run_times": {"this_calculation": ["PBEsol single point, 2 runs (8 atoms): 6 s (75 k-points, spin-polarised) and 7 s (6×6×6 k-mesh) on 4 vCPUs (Intel Xeon).", "PBEsol relaxation (8 atoms, 75 k-points, 5 steps): 24 s on 4 vCPUs (Intel Xeon).", "PBEsol single point with band energies, 2 runs (8 atoms, 75 k-points): 5 s (bands at 13 k-points) and 9 s (bands at 59 k-points) on 4 vCPUs (AMD EPYC).", "Together these used 3.4 vCPU-minutes."]}}